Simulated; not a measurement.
{"series": "Core levels of the products of the adsorption of oxidants on α-cristobalite SiO₂(101) with 4.9 Si–CH₃ per nm²", "what_changes": "the oxidant", "about": "These values are gathered from the members' own records, and the series may have further members that aren't given here. A pair of members is compared in the methods that have both. The methods disagree on it if two put it in opposite orders, each by more than any stated margin, and it's otherwise too close to tell if one is within that margin. Signs are counted likewise. A percentage is null where the mean size is within the margin. Agreement between methods doesn't show that they're right.", "quantities": [{"quantity": "O 1s binding energy from the clean face's vacuum level, in eV", "methods_and_checks": ["Plane-wave PAW DFT in VASP 6.6.1, as the difference of total energies with and without a core hole, corrected on a surface for the hole's periodic images. Each functional takes the same structure, which r²SCAN+rVV10 in our DFT code relaxed, mostly from a learned potential's proposal. Each element's binding energies are tied to one measured line, so the functionals' agreement on their size shows little, and it's their changes between members that test them. The runs have a frozen core, and on our test molecules r²SCAN's 2p shifts of Al, Si, P and S were on average 6 to 7% larger than all-electron PySCF's, by up to 0.6 eV, and some metals' were off by as large a share or more. A small shift whose initial- and final-state parts nearly cancel can be off by a larger one. A member with unlike atoms of an element gives the sort that its note names. Unless the quantity names an element, that atom can be of another element from one member to the next, as the one that binds comes first. Outside metals each face has its own zero, its vacuum level, so a change of binding energy between faces includes that of their potentials, and spectra wouldn't show it as it stands. Members can differ in their site and coverage, and their own records have the known errors."], "members": [{"member": "O2", "note": "1s of O in O2, bonded to O, and to Si of the surface; its sort is unchecked against measurements", "r²SCAN": 537.96, "HSE06": 538.01, "PBEsol": 537.98}, {"member": "O3", "note": "1s of O in O3, bonded to O, and to Si of the surface; its own record has a doubt; its sort is unchecked against measurements. Its energy was slow to settle, probably as electrons drifted into a level that the hole pulls down, so every functional's value may include some or all of that transfer.", "HSE06": 538.01, "PBEsol": 537.83}, {"member": "N2O", "note": "1s of O in N2O, bonded to N, and to Si of the surface; its sort is unchecked against measurements", "r²SCAN": 536.95, "HSE06": 536.94, "PBEsol": 537.01}, {"member": "CO2", "note": "1s of O in CO2, bonded to C, and to Si of the surface; its sort is unchecked against measurements", "r²SCAN": 537.96, "HSE06": 537.94, "PBEsol": 537.93}]}, {"quantity": "shift from the substrate's own line, of a surface atom that the species has changed, in eV", "methods_and_checks": ["Plane-wave PAW DFT in VASP 6.6.1, as the difference of total energies with and without a core hole, corrected on a surface for the hole's periodic images. Each functional takes the same structure, which r²SCAN+rVV10 in our DFT code relaxed, mostly from a learned potential's proposal. Each element's binding energies are tied to one measured line, so the functionals' agreement on their size shows little, and it's their changes between members that test them. The runs have a frozen core, and on our test molecules r²SCAN's 2p shifts of Al, Si, P and S were on average 6 to 7% larger than all-electron PySCF's, by up to 0.6 eV, and some metals' were off by as large a share or more. A small shift whose initial- and final-state parts nearly cancel can be off by a larger one. A member with unlike atoms of an element gives the sort that its note names. Unless the quantity names an element, that atom can be of another element from one member to the next, as the one that binds comes first. Outside metals each face has its own zero, its vacuum level, so a change of binding energy between faces includes that of their potentials, and spectra wouldn't show it as it stands. Members can differ in their site and coverage, and their own records have the known errors."], "members": [{"member": "O2", "note": "2p3/2 of surface Si bonded to 3 O, and to O of the species; its sort is unchecked against measurements", "r²SCAN": 0.15, "HSE06": 0.18, "PBEsol": 0.15}, {"member": "O3", "note": "2p3/2 of surface Si bonded to 3 O, and to O of the species; its sort is unchecked against measurements", "r²SCAN": 0.22, "HSE06": 0.27, "PBEsol": 0.21}, {"member": "N2O", "note": "2p3/2 of surface Si bonded to 3 O, and to O of the species; its sort is unchecked against measurements", "r²SCAN": 0.07, "HSE06": 0.1, "PBEsol": 0.09}, {"member": "CO2", "note": "2p3/2 of surface Si bonded to 3 O, and to O of the species; its sort is unchecked against measurements", "r²SCAN": 0.38, "HSE06": 0.4, "PBEsol": 0.37}], "agreement": {"margin": 0.1, "all methods": {"on_each_member's_sign": {"agree": 3, "disagree": 0, "too_close_to_tell": 1}, "on_each_pair's_order": {"agree": 4, "disagree": 0, "too_close_to_tell": 2}}, "HSE06 against r²SCAN": {"on_each_member's_sign": {"agree": 3, "disagree": 0, "too_close_to_tell": 1}, "on_each_pair's_order": {"agree": 4, "disagree": 0, "too_close_to_tell": 2}, "mean_difference": 0.0325, "mean_absolute_difference_as_percent_of_the_mean_size": 15.9, "mean_absolute_difference_in_changes_between_members_as_percent_of_their_mean_size": 9.0}, "PBEsol against r²SCAN": {"on_each_member's_sign": {"agree": 3, "disagree": 0, "too_close_to_tell": 1}, "on_each_pair's_order": {"agree": 4, "disagree": 0, "too_close_to_tell": 2}, "mean_difference": 0.0, "mean_absolute_difference_as_percent_of_the_mean_size": 4.9, "mean_absolute_difference_in_changes_between_members_as_percent_of_their_mean_size": 10.0}}}, {"quantity": "shift of the named atom's line from the free molecule's, in eV", "methods_and_checks": ["Plane-wave PAW DFT in VASP 6.6.1, as the difference of total energies with and without a core hole, corrected on a surface for the hole's periodic images. Each functional takes the same structure, which r²SCAN+rVV10 in our DFT code relaxed, mostly from a learned potential's proposal. Each element's binding energies are tied to one measured line, so the functionals' agreement on their size shows little, and it's their changes between members that test them. The runs have a frozen core, and on our test molecules r²SCAN's 2p shifts of Al, Si, P and S were on average 6 to 7% larger than all-electron PySCF's, by up to 0.6 eV, and some metals' were off by as large a share or more. A small shift whose initial- and final-state parts nearly cancel can be off by a larger one. A member with unlike atoms of an element gives the sort that its note names. Unless the quantity names an element, that atom can be of another element from one member to the next, as the one that binds comes first. Outside metals each face has its own zero, its vacuum level, so a change of binding energy between faces includes that of their potentials, and spectra wouldn't show it as it stands. Members can differ in their site and coverage, and their own records have the known errors."], "members": [{"member": "O3", "note": "1s of O in O3, bonded to O, and to Si of the surface; counted from free O3's O bonded to O; its own record has a doubt; its sort is unchecked against measurements. Its energy was slow to settle, probably as electrons drifted into a level that the hole pulls down, so every functional's value may include some or all of that transfer.", "r²SCAN": -3.87, "HSE06": -3.74, "PBEsol": -3.94}, {"member": "N2O", "note": "1s of O in N2O, bonded to N, and to Si of the surface; counted from free N2O's O bonded to N; its sort is unchecked against measurements", "r²SCAN": -4.85, "HSE06": -4.75, "PBEsol": -4.81}, {"member": "CO2", "note": "1s of O in CO2, bonded to C, and to Si of the surface; counted from free CO2's O bonded to C; its sort is unchecked against measurements", "r²SCAN": -3.48, "HSE06": -3.48, "PBEsol": -3.49}], "agreement": {"margin": 0.1, "all methods": {"on_each_member's_sign": {"agree": 3, "disagree": 0}, "on_each_pair's_order": {"agree": 3, "disagree": 0}}, "HSE06 against r²SCAN": {"on_each_member's_sign": {"agree": 3, "disagree": 0}, "on_each_pair's_order": {"agree": 3, "disagree": 0}, "mean_difference": 0.0767, "mean_absolute_difference_as_percent_of_the_mean_size": 1.9, "mean_absolute_difference_in_changes_between_members_as_percent_of_their_mean_size": 9.5}, "PBEsol against r²SCAN": {"on_each_member's_sign": {"agree": 3, "disagree": 0}, "on_each_pair's_order": {"agree": 3, "disagree": 0}, "mean_difference": -0.0133, "mean_absolute_difference_as_percent_of_the_mean_size": 1.0, "mean_absolute_difference_in_changes_between_members_as_percent_of_their_mean_size": 8.0}}}]}